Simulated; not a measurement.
{"conductor": "RuAl (CsCl type)", "boundary": "Σ7 (321)[-111] symmetric tilt boundary", "disorientation_deg": 38.2, "guest": "W in place of Al", "series": ["The resistance that guests add to the Σ7 (321)[-111] symmetric tilt boundary of RuAl (CsCl type)", "The resistance that W adds to conductors' grain boundaries"], "method": "Landauer transmission at zero bias between two semi-infinite perfect crystals, from plane-wave PAW DFT in our DFT code, in r²SCAN, PBEsol and LAK (the meta-GGA of Lebeda, Aschebrock and Kümmel), all on one structure. The junction's potential comes from a slab of 122 atoms, with about 15 Å or more of each crystal, k-points that span 38 Å or more, a Gaussian smearing of 0.1 eV and no search for lower electronic states. Each crystal's potential comes from a bulk run of its own. The plane waves fade out smoothly around 450 eV in r²SCAN, 360 eV in PBEsol and 570 eV in LAK. The conductance per area, G, is averaged over the electrons' energies at 300 K, with the atoms at rest, and is summed over 482 inequivalent k-points in r²SCAN, which the program refined. With G₁ and G₂ the perfect crystals' ballistic conductances, the specific resistance is 1/G − (1/G₁ + 1/G₂)/2, a formula that takes the arriving electrons' directions to be randomised. 1 fΩ m² is 10⁻¹⁵ Ω m². Those sizes and methods are of the cell with 3.0 guests per nm². The clean boundary has the same cutoffs, in its own repeat.", "structure_found_by": "The clean boundary is flat, ordered and at 0 K. 764 trials on interatomic potentials, ranked by the learned potential PET-MAD, proposed its forms, at the crystal's own composition. r²SCAN relaxed the best in a periodic bicrystal, whose boundaries are about 12 Å apart, and this is the lowest that ended soundly, or the simplest that ties with it. It was then set between two perfect crystals at r²SCAN's lattice, which were held at the offset of that bicrystal's grains, and r²SCAN relaxed the 19 Å between them again, in a slab with about 7 Å or more of each. At 1.0 guests per nm², a learned potential proposed the guest's sites, r²SCAN relaxed 7 of them, and the lowest sound one was taken. Each denser cell starts from that site in a smaller repeat, with no new search, so it needn't be the lowest form at its coverage, and whether it would form wasn't calculated. Every cell was relaxed as a bicrystal with guests at one of its two boundaries, whose grains could part and slide, and then between perfect crystals as the clean one was. The guests are an ordered array, and not a random one. The dilute guest had no moment over 0.1 μB, so no cell has spin.", "tests": "On 15 ordered grain boundaries in 11 conductors, 25 Å of each crystal in the slab changed the resistance by at most 0.5%. Relaxing a region about 10 Å thicker around each of those boundaries changed its resistance by at most 2%. As a second code, SIESTA with TBtrans repeated 200 of our smaller ordered boundaries in PBEsol, on the same structures and by the same formula. Of those, 95 had a guest, and 183 were drawn at random. It gave no result on 2 more. Our DFT code's whole resistance differed from SIESTA's by a median 1.3%, and by at most 20%. In seven null tests, in which the guest was the host's own atom in a shaken supercell, the resistance came within 1.5% of the clean boundary's, and our margin for a real change is twice that. Without the refined run, what the guests add in the main method moved by a median 0.2% of the clean boundary's resistance, and by at most 3%, in 51 cells of 19 cases. A null test at copper's coherent twin was then 3.6% off, so without that run the margin is 7% at a boundary that reflects under a tenth.", "lab_check": "We found no usable measurement of what a known amount of an impurity adds to a boundary's resistance. On elemental metals' clean boundaries this method missed its lab check, as in earlier studies, since real polycrystals resisted up to several times as much.", "the_dilute_site": {"about": "In r²SCAN, PBEsol and RPBE, on r²SCAN's structures, scaled to each method's lattice, at a fixed length and at 0 K. A negative energy favours the boundary over the guest's lowest such site in the bulk. In 20 tests, twice the area moved such an energy by about 0.04 eV on average (3 to 6% of the mean size), and by 0.2 eV at most. The lab check above isn't of these energies.", "sort": "in place of Al", "distance_from_the_boundary's_plane_A": 2.97, "segregation_energy_eV": {"r²SCAN": 0.19, "PBEsol": 0.2, "RPBE": 0.19}}, "by_coverage": [{"guests_per_nm2": 1.0, "guests'_spacing_along_their_rows_and_between_those_A": [9.4, 10.6], "doubts": ["Some of these results are doubtful; see the notes after them."], "results": {"r²SCAN": {"specific_resistance_fOhm_m2": 1.37, "conductance_per_fOhm_m2": 0.4752, "perfect_crystal's_ballistic_conductance_per_fOhm_m2": 1.37, "percent_of_channels_reflected": 65.2, "program's_estimate_of_the_k_sum's_error_in_the_conductance_percent": 0.8}, "PBEsol": {"specific_resistance_fOhm_m2": 1.31, "conductance_per_fOhm_m2": 0.4907, "perfect_crystal's_ballistic_conductance_per_fOhm_m2": 1.37, "percent_of_channels_reflected": 64.1, "program's_estimate_of_the_k_sum's_error_in_the_conductance_percent": 0.8}, "LAK": {"specific_resistance_fOhm_m2": 1.46, "conductance_per_fOhm_m2": 0.4564, "perfect_crystal's_ballistic_conductance_per_fOhm_m2": 1.36, "percent_of_channels_reflected": 66.6, "program's_estimate_of_the_k_sum's_error_in_the_conductance_percent": 0.8}}, "clean_boundary's_specific_resistance_fOhm_m2": {"r²SCAN": 1.12, "PBEsol": 1.07, "LAK": 1.18}, "added_resistance_fOhm_m2": {"r²SCAN": 0.25, "PBEsol": 0.24, "LAK": 0.28}, "added_as_percent_of_the_clean": {"r²SCAN": 23, "PBEsol": 22, "LAK": 24}, "agreement": "All 3 methods with a value have it raise the resistance, by 22% to 24%.", "in_r²SCAN": {"guest's_neighbours_within_1.25_times_its_shortest_bonds_A": {"Ru": [2.54, 2.57, 2.59, 2.59, 2.59, 2.6, 2.6, 2.84], "Al": [2.91, 2.96, 2.99, 3.03, 3.04, 3.14]}, "widening_over_the_clean_boundary_A": 0.03, "grains'_slide_from_the_start_A": 0.15, "largest_change_in_a_distance_under_3.5_A_from_the_start_A": 0.16, "guest's_Bader_charge_e": 0.89}, "notes_on_the_results": {"doubts": ["In r²SCAN and PBEsol and LAK this cell or the clean one lacks the second, refined self-consistent run, so their difference is less sure."]}}, {"guests_per_nm2": 3.0, "guests'_spacing_along_their_rows_and_between_those_A": [5.2, 6.5], "doubts": ["Some of these results are doubtful; see the notes after them."], "results": {"r²SCAN": {"specific_resistance_fOhm_m2": 1.9, "conductance_per_fOhm_m2": 0.3798, "perfect_crystal's_ballistic_conductance_per_fOhm_m2": 1.37, "percent_of_channels_reflected": 72.2, "program's_estimate_of_the_k_sum's_error_in_the_conductance_percent": 0.8}, "PBEsol": {"specific_resistance_fOhm_m2": 1.78, "conductance_per_fOhm_m2": 0.3987, "perfect_crystal's_ballistic_conductance_per_fOhm_m2": 1.37, "percent_of_channels_reflected": 70.9, "program's_estimate_of_the_k_sum's_error_in_the_conductance_percent": 0.8}, "LAK": {"specific_resistance_fOhm_m2": 2.05, "conductance_per_fOhm_m2": 0.3593, "perfect_crystal's_ballistic_conductance_per_fOhm_m2": 1.36, "percent_of_channels_reflected": 73.6, "program's_estimate_of_the_k_sum's_error_in_the_conductance_percent": 0.8}}, "clean_boundary's_specific_resistance_fOhm_m2": {"r²SCAN": 1.12, "PBEsol": 1.07, "LAK": 1.18}, "added_resistance_fOhm_m2": {"r²SCAN": 0.78, "PBEsol": 0.71, "LAK": 0.87}, "added_as_percent_of_the_clean": {"r²SCAN": 70, "PBEsol": 66, "LAK": 74}, "agreement": "All 3 methods with a value have it raise the resistance, by 66% to 74%.", "in_r²SCAN": {"guest's_neighbours_within_1.25_times_its_shortest_bonds_A": {"Ru": [2.54, 2.57, 2.58, 2.58, 2.59, 2.59, 2.6, 2.82], "Al": [2.92, 2.97, 3.0, 3.01, 3.02, 3.12]}, "widening_over_the_clean_boundary_A": 0.09, "grains'_slide_from_the_start_A": 0.26, "largest_change_in_a_distance_under_3.5_A_from_the_start_A": 0.56, "guest's_Bader_charge_e": 0.87}, "notes_on_the_results": {"doubts": ["In r²SCAN and PBEsol and LAK this cell or the clean one lacks the second, refined self-consistent run, so their difference is less sure."]}}], "the_boundary": {"about": "In r²SCAN, for the clean boundary in the periodic bicrystal. A bond joins unlike atoms within 3.23 Å. An atom is disturbed if its neighbours lie, as a root mean square, over a tenth of the shortest bond from their places in either grain.", "lattice_constants_A": [2.983, 2.983, 2.983], "energy_J_m2": 1.542, "excess_volume_A3_per_A2": 0.24, "repeat's_area_A2": 33.3, "the_boundary's_plane_is": "no mirror or glide plane", "disturbed_atoms_per_nm2": 36.0, "net_bonds_missing_per_nm2": 9.0, "shortest_distances_A": {"bicrystal": {"Al–Al": 2.7, "Al–Ru": 2.43, "Ru–Ru": 2.59}, "bulk": {"Al–Al": 2.98, "Al–Ru": 2.58, "Ru–Ru": 2.98}}}, "structure_at_3.0_guests_per_nm2": {"guest's_place_among_the_atoms_between_counted_from_0": 14, "repeat_in_the_plane_A": [[5.1668, 0.0, 0.0], [1.7223, 6.4441, 0.0]], "lower_crystal": {"fills_the_heights_below_A": 3.217, "vectors_A": [[-5.1668, 0.0, 0.0], [-1.7223, -6.4441, 0.0], [1.7223, 2.3015, 0.7972]], "atoms_A": [["Ru", 1.688, 6.557, 6.007], ["Al", 2.549, 7.017, 8.399]]}, "atoms_between_A": [["Al", 5.994, 6.1, 3.629], ["Ru", 3.413, 6.096, 3.609], ["Al", 0.817, 1.951, 4.4], ["Ru", 3.399, 1.963, 4.42], ["Al", 2.538, 4.263, 5.208], ["Ru", 5.124, 4.253, 5.215], ["Al", 2.558, 0.13, 5.991], ["Ru", 5.14, 0.119, 6.024], ["Al", 4.28, 2.413, 6.807], ["Ru", 1.686, 2.417, 6.843], ["Al", 5.996, 4.712, 7.581], ["Ru", 3.418, 4.718, 7.607], ["Ru", 3.426, 0.578, 8.41], ["Al", 0.829, 0.56, 8.411], ["W", 2.564, 2.889, 9.226], ["Ru", 5.141, 2.886, 9.275], ["Al", 4.233, 5.18, 9.946], ["Ru", 1.657, 5.157, 10.02], ["Al", 4.322, 1.083, 10.791], ["Ru", 1.757, 1.078, 10.814], ["Al", 5.997, 3.3, 11.793], ["Ru", 3.413, 3.329, 11.88], ["Al", 2.55, 5.698, 12.232], ["Ru", 5.098, 5.646, 12.281], ["Ru", 1.51, 1.38, 13.447], ["Al", 4.057, 1.456, 13.551], ["Ru", 6.538, 5.574, 14.382], ["Al", 3.926, 5.575, 14.498], ["Ru", 5.011, 3.304, 14.945], ["Al", 2.41, 3.245, 15.029], ["Ru", 3.22, 0.978, 15.901], ["Al", 0.627, 0.99, 15.916], ["Ru", 3.151, 5.084, 16.733], ["Al", 5.73, 5.094, 16.758], ["Al", 4.086, 2.814, 17.444], ["Ru", 1.485, 2.809, 17.463], ["Ru", 4.904, 0.511, 18.296], ["Al", 2.322, 0.512, 18.287], ["Al", 2.301, 4.641, 19.109], ["Ru", 4.886, 4.643, 19.102], ["Al", 5.779, 2.35, 19.867], ["Ru", 3.191, 2.349, 19.871], ["Al", 4.043, 0.047, 20.681], ["Ru", 1.461, 0.047, 20.683], ["Al", 4.04, 4.185, 21.483], ["Ru", 1.461, 4.184, 21.485]], "upper_crystal": {"fills_the_heights_above_A": 21.876, "vectors_A": [[5.1668, 0.0, 0.0], [1.7223, 6.4441, 0.0], [-1.7223, -2.3015, 0.7972]], "atoms_A": [["Ru", 3.191, 0.963, 15.896], ["Al", 2.33, 0.503, 18.288]]}}, "notes_on_the_results": {"doubts": ["In r²SCAN the guest hardly binds to this boundary, if at all, so it wouldn't gather there. Its site lies 3.0 Å from the plane, inside a grain."]}, "run_times": ["r²SCAN relaxation between two leads, in our DFT code (82 atoms): 14 s on one H200.", "r²SCAN relaxation of a bicrystal and its third vector, in our DFT code, 2 runs (180 atoms): 147 to 164 s each on 32 vCPUs (AMD EPYC).", "r²SCAN relaxation between two leads, in our DFT code, 2 runs (82 to 246 atoms): 93 to 291 s each on 32 vCPUs (AMD EPYC, Intel Xeon).", "r²SCAN transmission in our DFT code, 2 runs (122 to 366 atoms): 81 to 458 s each on one H100.", "PBEsol transmission in our DFT code, 2 runs (122 to 366 atoms): 61 to 419 s each on one H100.", "LAK transmission in our DFT code, 2 runs (122 to 366 atoms): 102 to 583 s each on one H100.", "r²SCAN transmission in our DFT code (122 atoms): 1,322 s on 32 vCPUs (Intel Xeon).", "PBEsol transmission in our DFT code (122 atoms): 525 s on 32 vCPUs (AMD EPYC).", "LAK transmission in our DFT code (122 atoms): 1,176 s on 32 vCPUs (Intel Xeon).", "r²SCAN relaxation of a bicrystal and its third vector, in our DFT code, 2 runs (60 atoms): 143 to 220 s each on 16 vCPUs (AMD EPYC 9755)."]}